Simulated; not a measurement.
{"formula": "AgCrF6", "space_group": "P-1", "property": "band gap", "method": {"name": "HSE06, without phonons or spin–orbit coupling", "program": "dft", "known_error": "In our tests on 44 magnetic insulators of 3d metals, HSE06 missed the measured gap, mostly an edge of absorption, by 0.7 eV on average, and was usually too wide."}, "notes": ["The least direct gap is taken within one spin.", "HSE06's band edges were sought on its k-mesh, at points where the ground state's bands lie at or near their edges, and where its own levels pointed to a narrower gap. So a place that symmetry doesn't fix is usually taken from those bands, and is only rough.", "Coordinates of k are in the reciprocal axes of the conventional cell.", "The remaining notes are on the crystal's structure and ground state.", "r²SCAN+U+rVV10 can choose the wrong magnetic order, or give one to a crystal that really has none.", "With a U, an order of the d orbitals can distort a crystal far more than it really does."], "structure": {"cell": {"a": 4.845, "b": 4.95, "c": 5.362, "alpha": 113.64, "beta": 91.51, "gamma": 118.93}, "sites": [["Ag", "1a", 0, 0, 0], ["Cr", "1f", 0.5, 0, 0.5], ["F", "2i", 0.1284, 0.5903, 0.2852], ["F", "2i", 0.2753, 0.1542, 0.7207], ["F", "2i", 0.4389, 0.1729, 0.2652]], "relaxed_in": "r²SCAN+U+rVV10 (U = 1 eV on Cr)", "starting_structure": "a calculated one from the Alexandria database"}, "values": {"band_gap_eV": 2.44, "gap_type": "indirect", "valence_top_at": "near k = (−0.59, 0.01, 0.37)", "conduction_bottom_at": "zone-boundary point k = (0, 0.5, 0)", "least_direct_gap_eV": 2.56, "least_direct_gap_at": "zone-boundary point k = (0.5, 0, −0.5)", "sizes_of_the_largest_moments_within_atomic_spheres_μB": {"Cr": 1.6, "Ag": 0.65}}, "ground_state": {"method": "r²SCAN+U+rVV10", "program": "dft", "energy_above_hull_meV_per_atom": 0, "band_gap_eV": 0.69, "magnetic_order": "ferrimagnetic"}, "notes_on_the_results": {"notes": ["Both edges belong to the majority spin.", "The remaining notes are on the crystal's structure and ground state.", "The crystal's relaxation began in space group C2/m with 8 atoms in the primitive cell, and didn't keep that symmetry."]}, "run_times": {"this_property": ["HSE06 single point with band energies (8 atoms, 80 k-points, bands at 9 k-points, spin-polarised): 27 s on 16 vCPUs (AMD EPYC)."]}}